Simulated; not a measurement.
{"film": "amorphous In–Ga oxide (In:Ga = 2:1)", "defect": "one added H", "method": "Plane-wave PAW DFT in VASP 6.6.1, with the potentials In_d, Ga_d_GW, Zn, O and H, at 450 eV, in a periodic amorphous cell of about 72 metal atoms, made self-consistent at the one k-point (¼, ¼, ¼). Each run begins with a rough one in PBEsol, which in a charged cell gives a BRMIX warning, as it starts from neutral atoms. Every run is a single point at a structure that r²SCAN relaxed in our DFT code, in a cell that a learned potential had quenched. A defect's structure is a minimum from a search about one site. It needn't be the lowest there, nor its charge the stable one. The cell has one defect for about 100 O, and a uniform background cancels any charge. Its O are matched to the perfect film's by the least movement, which also names any vacant site, and a distance from the defect is from the nearest of that site and its H. r²SCAN and LAK are meta-GGAs, and HSE06 is a screened hybrid. A shift is a core electron's binding energy, as XPS sees it, less its element's mean in the perfect cell. An initial-state shift has no hole, and is that of the depth of r²SCAN's 1s level, for the metals too. A shift with the hole comes from the cost in total energy of taking an electron from one atom's O 1s, In 3d, Ga 2p or Zn 2p shell and out of the cell, while the valence electrons relax, without spin, and the atoms and the other core electrons are held. That cost less the 1s level's depth is set against its mean over eight O, or two atoms of that metal, drawn at random from the perfect cell, and the difference is added to the initial-state shift. A defect's cell is aligned with the perfect one on the levels of the half of the atoms that lie furthest from the defect. The atoms described are any hydroxyl's O, the nearest metal to any H on metal and, where electrons are trapped, the nearby metal or pair of metals whose spheres gain most s electrons in r²SCAN. Beside an H, those must also match the metals that hold the electrons in our DFT code. If that leaves no O or no metal, the most changed one is added, which is that within 4 Å whose 1s level the defect moves most, up or down. In, Ga and Zn count as bonded to O within 2.65, 2.35 and 2.5 Å, and to H within 2.45, 2.2 and 2.25, and H to O within 1.3.", "film's_making": "The film is modelled by 8 cubic, periodic and stoichiometric cells of 180 atoms, with no surface and no hydrogen of their own. A learned potential cooled each from a melt, at 10 K/ps from 1,900 to 700 K, at no pressure. r²SCAN relaxed the cells to zero pressure, though a cube keeps a shear stress of about 1 GPa, and aged them: it put a vacancy (neutral, and +2) or a proton at each O, or a hydride beside each metal atom, relaxed, undid that and relaxed again, and kept any form that was over 0.04 eV lower with no O–O or metal–metal bond. A wider search can still find lower ones. A sputtered or ALD film isn't made so, and its structure may differ.", "known_errors": "An initial-state shift can have the wrong sign beside a defect: in our first 450 or so defects, r²SCAN's hole added 0.4 to 1.0 eV at a hydroxyl, and took 0.3 to 1.0 eV from a metal with trapped electrons, 0.2 ± 0.1 from a hydride's metal and 0.1 ± 0.2 from an O beside a vacancy. Beside a charged defect that was alone, with no free carriers, the shifts would be roughly 0.2 eV higher for each positive charge and lower for each negative one, which can be 100% of them, and that isn't added. The few drawn atoms leave the zero of the shifts with a hole unsure by about 0.04 eV, or 8% of a shift of 0.5 eV. In five defects' cells, a cutoff of 600 eV or four k-points moved r²SCAN's shifts by at most 0.01 eV, or 2% of their mean size. Between gases, such shifts were within about 5% of those of PySCF with all electrons, though each metal had only two or three gases. No larger cell was tried, and no second code has repeated a film.", "lab_check": "Against hydroxyls' measured O 1s shifts in eight crystalline hydroxides and oxyhydroxides, r²SCAN's were 14% (0.16 eV) off on average, mostly too small, which passes our bar of 25%. LAK's and HSE06's were 12% off. In amorphous InGaZnO₄, ZnGa₂O₄ and ZnAl₂O₄, seven separations of O 1s from a metal's line, less the same in that metal's own oxide, were 92% (0.23 eV) off in r²SCAN, which misses that bar, though the sources themselves scatter by 0.1 to 0.3 eV. The shifts of metal–metal bonds in GaSe and InSe had the right sign and were 33% too small, but are too few for a test. No shift at a vacancy or a hydride was checked.", "series": "XPS shifts: added H atoms in amorphous In–Ga oxide (In:Ga = 2:1)", "cell": {"name": "cell 6, site 115", "atoms_with_no_defect": "In48 Ga24 O108", "side_Å": 13.28, "film's_density_g/cm³": 6.44}, "charge": "−1", "hydrogen_is": "a hydroxyl", "atoms_within_4_Å_of_the_defect_or_described_below,_by_their_numbers_in_this_cell,_xyz_in_Å": "H 180: 0.00 0.00 0.00; O 87: -0.40 0.47 -0.77; O 85: 0.86 -1.01 1.02; Ga 69: -0.04 -0.28 2.41; In 25: 1.08 -0.32 -2.25; In 40: 2.36 0.71 0.76; In 20: -2.23 -1.08 -0.79; In 17: -0.41 2.69 -0.90; O 90: 0.19 -2.20 -1.88; In 44: -0.45 -2.96 0.30; O 112: 1.49 2.63 0.12; O 95: 1.04 1.31 2.54; O 115: 2.63 0.94 -1.48; O 177: -1.82 0.12 2.62; O 143: -1.13 2.89 1.15; O 170: -3.45 0.73 -0.29; O 104: -0.04 0.96 -3.42; O 75: 3.39 -1.07 0.11; In 16: -2.85 1.58 1.61; O 178: -2.50 -0.60 -2.82; O 76: -2.12 2.40 -2.11; Ga 58: 2.79 -2.66 0.78", "about_this_form": ["In r²SCAN this form's highest filled level lies over the conduction edge or within 0.3 eV of it, so in a larger cell the band may take its electrons.", "Its H is bonded as at charge +1, and metals nearby trap the two further electrons. Except in Ga-rich films with no In, such forms nearly always lie over their site's form at +1 in HSE06, even with the Fermi level at the conduction edge."], "atoms": [{"line": "O 1s of atom 87", "is": "a hydroxyl's O", "neighbours_(and_how_many_O_each_metal_has)": "In at 2.22 Å (6 O), In at 2.24 Å (5 O), In at 2.41 Å (4 O); H at 0.989 Å", "from_the_defect_Å": 0.99, "in_the_perfect_film": "Ga at 2.08 Å (5 O), In at 2.22 Å (5 O), In at 2.25 Å (5 O), In at 2.27 Å (6 O)", "moved_from_there_Å": 0.72, "initial-state_shift_in_r²SCAN_eV": 0.66, "of_which_the_change_from_the_perfect_film_eV": 0.48, "shift_with_the_hole_eV": {"r²SCAN": 1.06, "LAK": 1.17, "HSE06": 1.01}}, {"line": "In 3d of atom 20", "is": "a metal with a share of the trapped electrons", "neighbours": "O at 2.10, 2.15, 2.24 and 2.41 Å; nearest metal In at 2.81 Å", "from_the_defect_Å": 2.6, "in_the_perfect_film": "O at 2.06, 2.08, 2.11, 2.16 and 2.22 Å; nearest metal In at 3.16 Å", "moved_from_there_Å": 0.27, "s_electrons_gained_in_r²SCAN": 0.14, "initial-state_shift_in_r²SCAN_eV": 0.05, "of_which_the_change_from_the_perfect_film_eV": 0.02, "shift_with_the_hole_eV": {"r²SCAN": -0.68, "LAK": -0.72, "HSE06": -0.76}}, {"line": "In 3d of atom 44", "is": "a metal with a share of the trapped electrons", "neighbours": "O at 2.16, 2.18, 2.25, 2.39 and 2.46 Å; nearest metal In at 2.81 Å", "from_the_defect_Å": 3.01, "in_the_perfect_film": "O at 2.04, 2.06, 2.08, 2.17 and 2.45 Å; nearest metal Ga at 3.22 Å", "moved_from_there_Å": 0.42, "s_electrons_gained_in_r²SCAN": 0.07, "initial-state_shift_in_r²SCAN_eV": 0.27, "of_which_the_change_from_the_perfect_film_eV": 0.23, "shift_with_the_hole_eV": {"r²SCAN": -0.34, "LAK": -0.37, "HSE06": -0.42}}], "other_atoms_within_4_Å": {"columns": "the atom (and its neighbours), its distance from the defect in Å, its initial-state shift in r²SCAN, and the change in that from the perfect film, in eV", "rows": ["O 85 (In2Ga, was In2Ga2) 1.67 0.30 0.03", "Ga 69 (4 O, was 5 O) 2.43 0.29 -0.23", "In 25 (5 O) 2.52 0.12 0.16", "In 40 (6 O) 2.58 0.28 0.15", "In 17 (6 O) 2.86 0.09 -0.17", "O 90 (In2Ga, was In3) 2.90 -0.03 -0.15", "O 112 (In4) 3.03 -0.02 -0.02", "O 95 (In2Ga2) 3.04 0.24 -0.01", "O 115 (In4, was In3) 3.16 -0.05 0.06", "O 177 (In2Ga) 3.19 0.34 -0.01", "O 143 (In4) 3.31 0.11 0.09", "O 170 (In3Ga) 3.54 0.05 0.02", "O 104 (InGa2) 3.55 0.03 0.20", "O 75 (In2Ga, was In3Ga) 3.56 -0.07 -0.05", "In 16 (5 O) 3.64 0.10 0.06", "O 178 (In2Ga) 3.81 -0.17 0.21", "O 76 (InGa2) 3.83 0.40 -0.03", "Ga 58 (4 O, was 5 O) 3.93 0.05 0.02"]}, "initial-state_shifts_in_r²SCAN_of_the_cell's_107_O_other_than_a_hydroxyl's": {"mean_change_from_the_perfect_film_of_the_12_within_4_Å_eV": 0.03, "greatest_eV": {"here": 0.73, "at_the_same_sites_in_the_perfect_film": 0.8}, "number_over_+0.8_eV": {"here": 0, "at_the_same_sites_in_the_perfect_film": 0}}, "rough_addition_to_the_shifts_beside_the_defect_if_it_were_alone,_with_no_background_or_free_carriers,_as_a_point_charge_in_the_film's_calculated_static_permittivity_eV": -0.17, "mean_seconds_for_one_hole_on_16_vCPUs,_with_the_last_two_starting_from_r²SCAN's_orbitals": {"the start in PBEsol": 267, "r²SCAN": 376, "LAK": 550, "HSE06": 2542}, "run_times": ["r²SCAN ground state, with core levels and field gradients, in VASP, 2 runs (180 to 181 atoms): 545 to 940 s each on 16 vCPUs (AMD EPYC, Intel Xeon).", "single points with a core hole in r²SCAN, then LAK, then HSE06, in VASP, 3 runs (181 atoms): 2,745 to 5,010 s each on 16 vCPUs (AMD EPYC, Intel Xeon).", "LAK ground state, with core levels and field gradients, in VASP (181 atoms): 771 s on 16 vCPUs (AMD EPYC).", "HSE06 ground state, with core levels and field gradients, in VASP (181 atoms): 2,715 s on 16 vCPUs (AMD EPYC)."]}